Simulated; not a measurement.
{"formula": "Li5SiP3", "space_group": "Cc", "property": "Bader charges", "method": {"name": "r²SCAN, with Bader's analysis of the density", "program": "our DFT code", "known_error": "In our tests on over 100 crystals, our DFT code's and VASP's mean charges of an element differed by 0.01 e in the median, and by about 0.3 e at most, in perchlorates, where our DFT code's match a calculation with all the electrons."}, "notes": ["Sites are numbered by element in the order of the structure's list, and are given only where an element's atoms differ by 0.05 e or more.", "A Bader charge is not an oxidation state: in a salt it's usually smaller, and in an alloy it also counts how the atoms share the space.", "Our own script averages the atoms' charges, and gives any maximum of the density on a bond between two like atoms of a non-metal or metalloid to those atoms.", "The remaining notes are on the crystal's structure and ground state.", "The gap in r²SCAN is typically 20 to 30% too narrow, by our tests."], "values": {"mean_charges_e": {"Li": 0.87, "Si": 1.93, "P": -2.1}, "charges_of_unlike_sites_e": {"P1": -2.12, "P2": -2.11, "P3": -2.06}, "mean_basin_volumes_Å3": {"Li": 3.8, "Si": 11.7, "P": 41.2}}, "structure": {"cell": {"a": 12.791, "b": 5.922, "c": 8.636, "beta": 109.54}, "sites": [["Li", "4a", 0, 0.2115, 0], ["Li", "4a", 0.154, 0.2377, 0.355], ["Li", "4a", 0.1757, 0.2658, 0.8642], ["Li", "4a", 0.3238, 0.2359, 0.194], ["Li", "4a", 0.3392, 0.2605, 0.6928], ["Si", "4a", 0.4989, 0.1714, 0.0795], ["P", "4a", 0.156, 0.4893, 0.6019], ["P", "4a", 0.3424, 0.0095, 0.9482], ["P", "4a", 0.4985, 0.4593, 0.2326]], "relaxed_in": "r²SCAN", "starting_structure": "a calculated one from the Materials Project"}, "ground_state": {"method": "r²SCAN", "program": "our DFT code", "energy_above_hull_meV_per_atom": 33, "magnetic_order": "none"}, "notes_on_the_results": {"notes": ["The remaining notes are on the crystal's structure and ground state.", "The crystal lies 33 meV per atom above another structure of this formula, one from OQMD in space group P2_1/c."]}, "run_times": {"this_property": ["Our DFT code, r²SCAN single point with Bader charges (18 atoms, 147 k-points): 7 s on 16 vCPUs (AMD EPYC)."]}}